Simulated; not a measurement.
{"formula": "CsCo2RhCl8", "space_group": "R-3", "property": "magnetic ordering temperature, exchange couplings and magnons", "method": {"name": "r²SCAN+U+rVV10 (U = 2.3 eV on Co) fit to collinear orders' energies, with a classical Monte Carlo", "program": "The DFT code and UppASD 6.0.2", "known_error": "On oxides and fluorides with a U it was mostly too low, and came within a quarter of the measured ordering temperature for 7 of 9 in our first test but only 1 of 11 in a second, where it gave 0.1 to 2 times the measured one, and it was far too high for a ferromagnetic iodide."}, "notes": ["These values belong to the calculated collinear order, which may well not be the real one, and another order would have others.", "The couplings are from the energies of collinear orders, with the relaxed crystal held. 12 runs were made, in cells of up to 24 atoms. The k-meshes have 16 to 32 points.", "The Curie–Weiss temperature is much rougher than an ordering temperature, and can have the wrong sign where couplings compete.", "A coupling's neighbours are the number of such pairs that an atom of its first site has, on average.", "With the same couplings, quantum spins S would have mean-field and Curie–Weiss temperatures (S + 1)/S times as large as these classical ones.", "With a U the couplings and magnons may still be too strong. Classical spins order too low, which can hide that in the temperature.", "The remaining notes are on the crystal's structure and ground state.", "In our tests on five chlorides and bromides, the gap in r²SCAN with a U was up to 1.5 eV too narrow.", "r²SCAN+U+rVV10 can choose the wrong magnetic order, or give one to a crystal that really has none."], "caution": "Some of these results are doubtful; see the notes after them.", "values": {"curie_temperature_K": 2.5, "mean_field_temperature_K": 3.7, "curie_weiss_temperature_K": 3.7, "model_keeps_the_order": true, "magnon_bandwidth_meV": 1.4, "mean_spins_with_what_they_induce_μB": {"Co": 3.0}, "chief_couplings": [{"pair": "Co–Co", "distance_Å": 5.26, "neighbours": 3, "J_meV": -0.16}, {"pair": "Co–Co", "distance_Å": 6.14, "neighbours": 6, "J_meV": 0.1}, {"pair": "Co–Co", "distance_Å": 6.25, "neighbours": 3, "J_meV": 0.05}, {"pair": "Co–Co", "distance_Å": 8.08, "neighbours": 3, "J_meV": 0.24}, {"pair": "Co–Co", "distance_Å": 8.76, "neighbours": 3, "J_meV": 0.0}]}, "structure": {"cell": {"a": 6.141, "c": 27.09}, "sites": [["Cs", "3a", 0, 0, 0], ["Co", "6c", 0, 0, 0.2383], ["Rh", "3b", 0, 0, 0.5], ["Cl", "6c", 0, 0, 0.3198], ["Cl", "18f", 0.0248, 0.3233, 0.5502]], "relaxed_in": "r²SCAN+U+rVV10 (U = 2.3 eV on Co)", "starting_structure": "a calculated one from the Alexandria database"}, "ground_state": {"method": "r²SCAN+U+rVV10", "program": "dft", "energy_above_hull_meV_per_atom": 65, "magnetic_order": "ferromagnetic", "kind_of_order_is_decided_in_this_method": false}, "notes_on_the_results": {"notes": ["They are fitted to E = −Σ J e·e over pairs of unit vectors, so a positive J favours parallel spins. There are 5 couplings, out to 8.8 Å, which take in those of longer bonds. The fit misses the energies by 0.00 meV per spin, where those energies span 1.0 meV per spin.", "All of one atom's couplings add up to: Co +0.96 meV.", "In the model this order is stable against every small turn, so no spiral, canting or other order lies lower.", "The order's stiffness depends on distant couplings, which stand in for all longer ones, so the Monte Carlo's figure is rough. Couplings that oppose this order cancel 33% of those that favour it. The Monte Carlo's figure is sensitive to errors in that share.", "The magnons are from linear spin-wave theory without anisotropy, and the stiffness D of ħω = Dq² is 5.8 meV Å², the geometric mean of three principal values that run from 2.5 to 8.9. That is an exchange stiffness A of 0.05 pJ/m. But the long waves depend too much on distant couplings for that to be given as a value.", "The remaining notes are on the crystal's structure and ground state.", "The magnetic order is undecided, since the lowest states are too close to rank with confidence."]}, "run_times": {"this_property": ["r²SCAN+U+rVV10 single point, 2 runs (12 atoms, 32 k-points, spin-polarised): 14 to 20 s each on 4 vCPUs (Intel Xeon).", "r²SCAN+U+rVV10 single point, 10 runs (24 atoms, 16 k-points, spin-polarised): 9 to 30 s each on 16 vCPUs (Intel Xeon), summing to 3.1 min.", "UppASD, classical Heisenberg Monte Carlo temperature scan with the model's ground state and spin waves (2 spins and 18 couplings per cell, supercells of some thousands of spins): 23 s on 16 vCPUs (AMD EPYC).", "Together these used 59 vCPU-minutes."]}}